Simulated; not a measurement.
{"subject": "Diffusion of one Hf adatom on fcc Co(111)", "series": ["Adatoms on fcc Co(111), in which the adatom changes", "Hf adatoms on metals' close-packed faces, in which the substrate's metal changes"], "substrate": "The cell has Co₆₄ and one adatom, in 10.06 × 10.06 Å at 60°, and is 21.9 Å high. It was cut from the fcc crystal (a = 3.557 Å in RPBE), with close-packed rows along x, and its lowest 32 atoms are held. In RPBE the slab's moments of over 0.3 μB are all parallel. The clean slab was relaxed in each semilocal method, also from one random shake, which found nothing lower by over 0.02 eV. No other reconstruction was tried, whatever the real face does.", "method": {"RPBE": "Plane-wave PAW in the DFT code, with a cutoff of 420 eV (the middle of a smooth one), 3 × 3 k-points centred on Γ, Gaussian smearing of 0.15 eV extrapolated to zero, and a dipole correction. Spin is collinear, with a free moment. Each site and saddle is converged to 0.03 eV/Å on DFT's own forces, and each saddle's DFT curvature along its path is negative or nearly zero, unless a doubt says otherwise. Forces had an SCF tolerance of 1e-6 eV an atom, which is looser than the default. Each energy had the default, and the program's search for lower electronic states. In a magnetic slab that search keeps the order of the slab's moments.", "r²SCAN+rVV10": "Converged in the same way at its own lattice constant (-1.5%), with a cutoff of 510 eV. Its points began at RPBE's, and it had no search of its own for other sites or paths.", "search": "The learned potential PET-OMat-S v1.0.0, corrected to this case's 10 RPBE points, proposed the structures. From 6 unlike places it found 2 sites and traced 2 paths between sites, and 4 exchanges with one surface atom, of which DFT followed the lowest if it came within about 0.6 eV of the hops. Every energy here is DFT's, but which sites a saddle joins, and the stability of each point in other directions, rest on that corrected potential. An exchange that DFT didn't follow can still end far below the adatom's lowest site.", "left_out": "The energies have no zero-point or thermal part, and no spin–orbit coupling. The cell is neutral, and the surface has no defects but those named."}, "known_errors": ["Against 87 measured barriers on flat faces, mostly of metals, r²SCAN+rVV10's median error is 26% (0.08 eV), more often too high than too low, which misses our mark of 20%. Between cases that share an adatom or a substrate and differ by over 0.1 eV, it has the right order in 169 of 186 pairs, with a mean error of 47% of the mean difference. The measurements have errors too, and those of different laboratories sometimes differ severalfold. On the 67 that all three have, the median errors are 25% in r²SCAN+rVV10, 26% in PBEsol and 19% in RPBE.", "Against 26 measured adsorption energies of metal atoms, nearly all on metals, r²SCAN+rVV10's median error is 26% (0.53 eV; always guessing the measured median gives 15%), and it binds too strongly in 21. That misses our mark of 10%.", "A harder search from other starts, begun on another potential, was made for 24 random cases of this sort. It changed none of 31 barriers by over 0.03 eV, and 2 more had a value in only one of the searches. Rearranged structures are only met by chance, and it met one over 0.1 eV below the usual search's lowest in 1 of those cases. In one its lowest site was 1.6 eV (20%) higher.", "In 15 random cases on flat metals, two more layers with a finer k-mesh and more vacuum changed barriers by a mean of 0.01 eV (2% of their mean size) and at most 0.03 eV, and adsorption energies by a mean of 0.04 eV (1% or less of their mean size) and at most 0.14 eV. In 1 case the larger cell gave no barrier. In one more the two cells' lowest sites were unlike structures, 2.8 eV apart.", "In 11 random cases on flat metals, a wider cell changed barriers by a mean of 0.01 eV (3% of their mean size) and at most 0.07 eV, and adsorption energies by a mean of 0.04 eV (1% of their mean size) and at most 0.11 eV. In one more the two cells' lowest sites were unlike structures, 1.1 eV apart."], "meanings": "An adsorption energy is from the clean slab and the free atom, and is negative where the atom binds. A barrier for hopping is the highest saddle on the lowest route that was found from the adatom's lowest site to a copy of it, less that site's energy. A structure counts as rearranged, and not as a site, if an atom of the slab has left its place, or if the adatom lies over 2 Å below where it would touch the slab from above (by covalent radii).", "energies_eV": {"barrier for hopping, in the easiest direction": {"RPBE": 0.166, "r²SCAN+rVV10": 0.082}, "adsorption energy": {"RPBE": -5.702, "r²SCAN+rVV10": -6.586}}, "rates_per_second": {"about": "At 25, 100, 250 and 400 °C, for crossing one copy of that saddle from the site that its barrier counts from, by transition-state theory with no tunnelling or recrossing. Every method takes RPBE's prefactors, which treat the adatom alone, on a held slab, as a quantum harmonic oscillator. The prefactors haven't been checked against measurements, and an error of 0.1 eV in a barrier changes a rate 49-fold at 25 °C and 5.6-fold at 400 °C.", "hopping, in the easiest direction": {"prefactor": "1.5e12, 1.5e12, 1.5e12, 1.5e12 (from vibrations of 1.7, 1.7 and 4.7 THz at the site, and 1.9 and 4.7 THz across the saddle)", "note": "The barrier is under 3 kT from 100 °C in r²SCAN+rVV10, and from 400 °C in RPBE. The motion is then no longer by separate hops, and the rate is only a scale.", "RPBE": "2.4e9, 8.7e9, 3.8e10, 8.7e10", "r²SCAN+rVV10": "6.3e10, 1.2e11, 2.5e11, 3.7e11"}}, "routes_in_RPBE": {"barrier for hopping, in the easiest direction": "Routes of this height span the whole plane. On the corrected potential one of them has 2 moves, of 1.5 and 1.4 Å, and advances by (-2.5, 0.0) Å."}, "sites_and_saddles_in_RPBE": {"lowest site": {"place": "an hcp hollow (above an atom of the second layer)", "nearest_neighbours_A": "1 Co at 2.37, 2 Co at 2.38", "height_over_the_clean_slab's_outermost_atom_A": 1.82, "most_displaced_atom_of_the_slab": "Co, by 0.07 Å", "adatom's_Bader_charge_e": 0.99, "adatom's_Hirshfeld_moment_muB_along_the_top_layer's": -0.61, "change_in_the_work_function_eV": -1.15, "atoms_around_the_adatom_A": "Hf 0.00 0.00 0.00; Co 1.32 0.76 -1.82; Co -1.32 0.76 -1.82; Co 0.00 -1.52 -1.82; Co 0.00 2.87 -1.78; Co 2.49 -1.44 -1.78; Co -2.49 -1.44 -1.78; Co 0.00 0.00 -3.80"}, "saddle of the hop": {"energy_over_the_lowest_site_eV": 0.166, "place": "0.3 Å from a bridge", "nearest_neighbours_A": "2 Co at 2.33, 1 Co at 2.57", "height_over_the_clean_slab's_outermost_atom_A": 1.84, "most_displaced_atom_of_the_slab": "Co, by 0.09 Å", "adatom's_Bader_charge_e": 0.97, "adatom's_Hirshfeld_moment_muB_along_the_top_layer's": -0.61, "change_in_the_work_function_eV": -1.17, "adatom's_rough_share_of_the_motion_along_the_path": 0.92, "atoms_around_the_adatom_A": "Hf 0.00 0.00 0.00; Co 1.34 -0.33 -1.88; Co -1.34 -0.33 -1.88; Co 0.00 1.86 -1.77; Co 0.00 -2.46 -1.78; Co 2.51 1.86 -1.81; Co -2.51 1.86 -1.81; Co 0.00 -1.05 -3.83; Co 2.51 -2.49 -1.83; Co -2.51 -2.49 -1.83; Co 1.25 1.15 -3.83; Co -1.26 1.15 -3.83"}, "other site 1": {"energy_over_the_lowest_site_eV": 0.155, "place": "an fcc hollow (above no atom of the second layer)", "nearest_neighbours_A": "3 Co at 2.39", "height_over_the_clean_slab's_outermost_atom_A": 1.85, "most_displaced_atom_of_the_slab": "Co, by 0.05 Å", "adatom's_Bader_charge_e": 0.98, "adatom's_Hirshfeld_moment_muB_along_the_top_layer's": -0.61, "change_in_the_work_function_eV": -1.19, "atoms_around_the_adatom_A": "Hf 0.00 0.00 0.00; Co 0.00 1.50 -1.85; Co 1.30 -0.75 -1.85; Co -1.30 -0.75 -1.85; Co -2.50 1.44 -1.81; Co 0.00 -2.89 -1.81; Co 2.50 1.44 -1.81; Co -1.26 0.73 -3.84; Co 0.00 -1.46 -3.84; Co 1.27 0.73 -3.84"}}, "clean_surface": {"work_function_eV": {"RPBE": 4.82, "r²SCAN+rVV10": 5.2}, "top_layer's_d_band_centre_from_the_Fermi_level_eV": {"RPBE": {"Co": -1.34}}, "largest_Hirshfeld_moment_of_an_atom_muB": {"RPBE": 1.76, "r²SCAN+rVV10": 1.86}}, "free_atom": {"moment_muB": {"RPBE": 2.0, "r²SCAN+rVV10": 2.0}}, "run_times": ["r²SCAN+rVV10 relaxation of a bulk metal in the DFT code (1 atoms): 13 s on 8 vCPUs (AMD EPYC).", "r²SCAN+rVV10 relaxation of a clean slab (64 atoms): 470 s on 16 vCPUs (AMD EPYC).", "RPBE relaxation of a bulk metal in the DFT code (1 atoms): 6 s on 8 vCPUs (AMD EPYC).", "RPBE relaxation of a clean slab, 2 runs (64 atoms): 52 to 285 s each on 16 vCPUs (Intel Xeon).", "search for sites and paths on the learned potential PET-OMat-S v1.0.0 (65 atoms): 117 s on 8 vCPUs (Intel Xeon).", "RPBE single points that steer the search in the DFT code, 4 runs (65 atoms): 14 to 22 s each on one H100.", "search for sites and paths on the learned potential PET-OMat-S v1.0.0, corrected to the DFT points so far, 3 runs (65 atoms): 86 to 223 s each on 8 vCPUs (AMD EPYC, Intel Xeon).", "RPBE points that settle a minimum, and its search for lower states, in the DFT code, 2 runs (65 atoms): 26 to 31 s each on one H100.", "RPBE points that settle a saddle, and its search for lower states, in the DFT code (65 atoms): 33 s on one H100.", "RPBE single point of a clean slab, with the search for lower states, in the DFT code (64 atoms): 154 s on 16 vCPUs (AMD EPYC).", "RPBE states of a free atom in the DFT code (1 atoms): 27 s on 8 vCPUs (AMD EPYC).", "RPBE single points for the adatom's vibrations in the DFT code, 2 runs (65 atoms): 27 to 35 s each on one H100.", "r²SCAN+rVV10 single point of a clean slab, with the search for lower states, in the DFT code (64 atoms): 532 s on 16 vCPUs (Intel Xeon).", "r²SCAN+rVV10 states of a free atom in the DFT code (1 atoms): 101 s on 8 vCPUs (AMD EPYC).", "r²SCAN+rVV10 points that settle a minimum, and its search for lower states, in the DFT code, 2 runs (65 atoms): 47 to 65 s each on one H100.", "r²SCAN+rVV10 points that settle a saddle, and its search for lower states, in the DFT code (65 atoms): 73 s on one H100."]}